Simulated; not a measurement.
{"film": "amorphous Ga₂O₃", "defect": "one Cl in place of an O", "series": "Cl atoms in place of O in amorphous Ga₂O₃, from site to site", "method": "Plane-wave PAW DFT in our DFT code, at the one k-point (¼, ¼, ¼) and at the film's own fixed lattice. r²SCAN found the structures, with the middle of a smooth cutoff at 330 eV in the searches and then at 540 eV. HSE06, DD-PBE0 and HISS are single points at those structures, at 510 eV. DD-PBE0 has 1/ε∞ = 0.307 of exact exchange, by the film's calculated ε∞, and HISS is a double range-separated hybrid. An even number of electrons was relaxed without spin, and then tested for a lower magnetic state in r²SCAN, but not in the hybrids. \"HSE06, relaxed\" is no single point, but has each structure converged again in HSE06. At each charge DFT relaxed starting structures about the site. Where a first round of those gave a form of the wanted sort, with an even number of electrons, a learned potential proposed more. The lowest form of that sort was taken, which needn't be the lowest in the cell. Where hops were searched, it then settled, step by step, into any lower minimum that it reaches with its charge kept, either over less than 0.2 eV or, if that minimum is no hop away, by a way no higher than its lowest hop. The film wasn't annealed about it. At +1 it's the ion Cl⁻ at the chosen O's site, or within 2.5 Å of it. At −1, r²SCAN searched for a form that traps two further electrons on metals, of which one lies within 4.2 Å of that site or of the ion. Where there is none, or the level (+1/−1) lies over the conduction edge, it's a shallow donor as far as this search shows, and any such trap is at most metastable. Its starts had the ion at or beside its site, so that form and level are for an ion that has had no time to diffuse away. Parting into a neutral vacancy and a distant ion is often lower, and is estimated apart, where both were calculated. That adds the vacancy's formation energy to that of the added ion that is its cell's lowest in r²SCAN, with no interaction or barrier. Charge 0 wasn't searched, since all three traps of one electron that we tested gave it to the band in a larger cell. A formation energy has the Fermi level at the same method's conduction edge, counts Cl from ½Cl₂ and O from ½O₂ at rest, and has Kumagai and Oba's correction for a charge's images. A level (q/q′) is the Fermi level at which those charges' lowest forms tie. Unless they say otherwise, levels are counted from the same method's conduction edge in the perfect cell, with its atoms at rest, so a positive one is in the band. The valence edge is that cell's highest filled level, and a level under it means that the holes would rather be in the band. Two charges' forms may lie at different places, and what is calculated from both then includes the energy of that move. The edges are from a 2×2×2 mesh through Γ. Electrons that spread over more than a quarter of the atoms are the band's, and give no value. Atoms' charges and spins, lengths and harmonic wavenumbers are r²SCAN's, the last with all but the defect's own atoms held. A free energy adds the ideal gases, those atoms' modes and an O₂'s spin states, less the chosen O's three modes for each O of the film that those atoms include or replace, and no other change in the film's vibrations or edges. To see whether the glass itself had relaxed, each of r²SCAN's forms was undone and relaxed, which can miss a gain. A form one hop away wasn't, and may include one. It's the end of a hop that was recorded, and others may end lower. In, Ga and Zn count as bonded to O, F or N within 2.65, 2.35 and 2.5 Å, and to Cl within 0.35 more. Two anions are bonded within 2.1 Å, or 2.3 with Cl. A metal's count of O leaves out an added O₂. Its bond to O is broken or made if it passes that length by 0.15 Å on both sides. Coordinates are in Å from the middle of the defect's anions, or from the O that has most of a lone hole, as are a form's distances to the chosen site and to other forms. The film's change leaves out any atom that is added or taken out, with its bonds.", "film's_making": "The film is modelled by 8 cubic, periodic and stoichiometric cells of 180 atoms, with no surface and no hydrogen of their own. A learned potential cooled each from a melt, at 10 K/ps from 1,900 to 700 K, at no pressure. r²SCAN relaxed the cells to zero pressure, though a cube keeps a shear stress of about 1 GPa, and aged them: it put a vacancy (neutral, and +2) or a proton at each O, or a hydride beside each metal atom, relaxed, undid that and relaxed again, and kept any form that was over 0.04 eV lower with no O–O or metal–metal bond. A wider search can still find lower ones. A sputtered or ALD film isn't made so, and its structure may differ.", "known_errors": "At 30 sites of ten such defects in three compositions, r²SCAN's search was repeated with up to twice the starts and other random shakes. Of their 55 forms, 51 kept their energy within 0.05 eV. The other four differed by 0.3 to 0.5 eV (20 to 35% of r²SCAN's mean gap), two each way, so a search can miss a lower form. The two that fell were among the five traps beside F or Cl, so the level (+1/−1) may well be too high, there by 0.15 eV. In cells four times as large, relaxed again in r²SCAN at the lower cutoff and with no new search, 55 formation energies moved by 0.13 eV, and 39 levels by 0.12 (root mean squares; both about 9% of that gap). Those of charged added O, of two holes and of two trapped electrons moved by up to 0.5. At the same structures, 16 r²SCAN levels differed in VASP by 0.04 eV, and 47 formation energies by 0.08 (root mean squares; 3 and 6% of that gap). At 15 sites this defect's formation energy at +1 was higher there, by 0.13 eV (9%) on average, for a reason that we haven't traced. From each method's conduction edge, 27 two-electron levels of added O, and of N, F or Cl in an O's place, lay on average 0.60 eV higher in r²SCAN than in the RPA with G₀W₀'s edge, and 0.42 higher in HSE06 (20 and 14% of G₀W₀'s gap). DD-PBE0's and HISS's differed from the RPA's by 2 and 4% of it (root mean squares).", "lab_check": "No energy or level of this defect in an amorphous film was compared with a measurement, so those and their trends with composition are unchecked. In crystals, the enthalpies of making ZnCl₂, GaCl₃ and InCl₃ from their metals' oxides and Cl₂, with O₂ given off, were compared with measured ones, at 298 K and with r²SCAN's harmonic modes. HSE06's were 0.06 eV off for each Cl (a root mean square; 25% of these small enthalpies), within our bar of 0.2 eV, r²SCAN's 28%, DD-PBE0's 24% and HISS's 9%. HSE06's changes between metals were off by 12% of the measured changes, within our bar of 50%. None has dispersion, which would lower these open crystals, so errors may cancel there. HSE06's gap of amorphous InGaZnO₄ is 21% under measured ones, and DD-PBE0's and HISS's are 8 to 9% over.", "cell": {"atoms": "Ga72 O108", "side_Å": 12.96, "film's_density_g/cm³": 5.26}, "site": "cell 8, site 156 (Ga3), an O that was chosen at random, apart from its cell's others", "that_O_in_the_perfect_film": {"its_metals_(and_how_many_O_each_has)": "Ga at 1.90 Å (4 O), Ga at 1.90 Å (4 O), Ga at 1.98 Å (5 O)", "Bader_charge_e": -1.35, "electron's_potential_energy_over_the_mean_at_O_eV": -0.13, "atoms_within_3.5_Å_of_it_xyz": "O 0.00 0.00 0.00; Ga -1.53 1.05 -0.40; Ga 0.91 -0.74 -1.50; Ga 0.64 -0.97 1.60; O 2.04 0.34 1.69; O -0.73 -2.35 1.07; Ga -1.67 -2.09 -0.51; O -2.58 -0.49 -0.75; O -0.29 -2.16 -1.74; O 0.40 0.48 -2.75; O 2.60 -1.00 -0.86; Ga 1.69 2.11 1.15; O -2.00 1.83 1.17; O 0.41 2.93 0.07; O -0.29 -0.44 3.16; Ga -1.53 0.98 2.77; Ga 3.38 0.10 0.42; O 0.00 2.28 2.59; O -1.91 2.45 -1.53"}, "cell's_gap_eV": {"r²SCAN": 2.52, "HSE06": 3.67, "DD-PBE0": 4.97, "HISS": 4.71, "HSE06, relaxed": 3.71}, "calculated_static_permittivity_in_the_correction": 11.1, "charges": [{"charge": "+1", "starting_structures": "23", "it_is": "a chloride ion", "its_anions": [{"atom": "Cl", "its_metals_(and_how_many_O_each_has)": "Ga at 2.35 Å (4 O), Ga at 2.47 Å (4 O)", "Bader_charge_e": -0.66}], "from_the_chosen_site_Å": 0.26, "film's_change": {"furthest_move": "Ga by 1.42 Å", "move_over_0.5_Å": "1 Ga and 3 O", "bonds_broken": "3 Ga–O", "bonds_made": "3 Ga–O"}, "atoms_within_3.5_Å_xyz": "Cl 0.00 0.00 0.00; Ga 0.81 -1.27 1.80; Ga 1.20 -1.22 -1.79; O 2.18 0.08 1.78; Ga -1.61 -2.30 -0.41; Ga 1.77 1.88 1.21; O -2.71 -0.80 -0.57; O 0.55 2.84 0.17; O -0.65 -2.57 1.17; O 0.59 0.12 -2.85; O -0.25 -2.44 -1.65; Ga -2.83 1.00 0.04; O -1.97 1.78 1.42; O 2.78 -1.27 -0.83; Ga -1.37 0.77 2.91; O 0.13 2.04 2.63; O -0.17 -0.68 3.29; O -2.28 2.16 -1.26", "its_own_atoms'_wavenumbers_cm⁻¹": [264, 243, 209], "formation_energy_eV": {"r²SCAN": 2.82, "HSE06": 3.22, "DD-PBE0": 3.75, "HISS": 3.74, "HSE06, relaxed": 3.24}, "of_which_the_images'_correction_in_r²SCAN_eV": 0.09, "to_add_for_a_free_energy_eV": {"against": "1 bar of Cl₂ and 0.2 bar of O₂", "100 °C": -0.04}}, {"charge": "−1", "starting_structures": "46, of which 19 shared their charge with a band, or had no bond to hold it", "it_is": "a chloride ion, with two electrons trapped near it", "its_anions": [{"atom": "Cl", "its_metals_(and_how_many_O_each_has)": "Ga at 2.33 Å (2 O), Ga at 2.40 Å (4 O)", "Bader_charge_e": -0.67}], "trapped_electrons": {"of_the_highest_filled_level": "Ga with 2 O has 21% (and gains 0.67 e), Ga with 3 O has 19% (and gains 0.52 e)", "closest_of_those_metals": "Ga–Ga at 2.47 Å, against 3.25 in the perfect film"}, "from_the_chosen_site_Å": 0.54, "film's_change": {"furthest_move": "O by 1.63 Å", "move_over_0.5_Å": "5 O and 3 Ga", "bonds_broken": "4 Ga–O", "bonds_made": "3 Ga–O"}, "atoms_within_3.5_Å_xyz": "Cl 0.00 0.00 0.00; Ga 1.06 -0.41 -2.04; Ga 1.08 -1.37 1.65; Ga -2.58 0.88 -0.05; O -2.59 -0.99 -0.53; O -0.31 -2.65 0.98; O 2.39 0.01 1.55; Ga -1.37 -2.44 -0.57; O -1.84 1.74 1.39; O 0.83 2.81 0.16; Ga 2.05 1.83 1.11; O 1.39 1.49 -2.19; O 2.65 -1.07 -1.11; O -1.93 2.01 -1.35; O -0.13 -2.49 -1.86; Ga -1.10 0.67 2.83; O 0.36 1.94 2.58; O 0.15 -0.77 3.16", "its_own_atoms'_wavenumbers_cm⁻¹": [268, 255, 225], "trapped_electrons'_Kohn–Sham_level_from_the_conduction_edge_eV": {"r²SCAN": -1.28, "HSE06": -2.04, "DD-PBE0": -3.18, "HISS": -2.7, "HSE06, relaxed": -2.1}, "formation_energy_eV": {"r²SCAN": 3.8, "HSE06": 3.74, "DD-PBE0": 3.24, "HISS": 3.65, "HSE06, relaxed": 3.71}, "of_which_the_images'_correction_in_r²SCAN_eV": 0.12, "to_add_for_a_free_energy_eV": {"against": "1 bar of Cl₂ and 0.2 bar of O₂"}}], "between_the_charges'_forms_in_r²SCAN_Å": {"+1 and −1": 0.4}, "levels_from_the_conduction_edge_eV": {"(+1/−1)": {"r²SCAN": 0.49, "HSE06": 0.26, "DD-PBE0": -0.26, "HISS": -0.05, "HSE06, relaxed": 0.23}}, "stablest_of_these_charges_at_the_conduction_edge,_before_any_hop": {"r²SCAN": "+1", "HSE06": "+1", "DD-PBE0": "−1", "HISS": "−1", "HSE06, relaxed": "+1"}, "those_methods_agree_on_it": false, "formation_energy_of_this_site's_bare_vacancy,_before_any_settling_elsewhere,_by_charge_eV": {"+2": {"r²SCAN": 5.03, "HSE06": 5.37, "DD-PBE0": 6.52, "HISS": 6.46, "HSE06, relaxed": 5.41}, "0": {"r²SCAN": 4.36, "HSE06": 4.14, "DD-PBE0": 4.19, "HISS": 4.38, "HSE06, relaxed": 4.13}}, "energy_of_filling_it_from_½Cl₂,_with_electrons_at_the_conduction_edge_eV": {"from charge 0 to +1": {"r²SCAN": -1.54, "HSE06": -0.91, "DD-PBE0": -0.44, "HISS": -0.64, "HSE06, relaxed": -0.89}, "from charge +2 to +1": {"r²SCAN": -2.21, "HSE06": -2.15, "DD-PBE0": -2.76, "HISS": -2.72, "HSE06, relaxed": -2.17}}, "if_it_parts_into_that_vacancy_and_a_distant_ion": {"added_ions_compared_in_this_cell": 1, "formation_energy_of_the_lowest_at_−1_eV": {"r²SCAN": -1.43, "HSE06": -1.33, "DD-PBE0": -1.92, "HISS": -1.78, "HSE06, relaxed": -1.35}, "its_sum_with_the_neutral_vacancy's_eV": {"r²SCAN": 2.93, "HSE06": 2.81, "DD-PBE0": 2.27, "HISS": 2.6, "HSE06, relaxed": 2.78}, "that_sum_over_the_searched_form_at_−1_eV": {"r²SCAN": -0.87, "HSE06": -0.93, "DD-PBE0": -0.96, "HISS": -1.05, "HSE06, relaxed": -0.93}, "level_(+1/−1)_with_that_sum,_from_the_conduction_edge_eV": {"r²SCAN": 0.05, "HSE06": -0.21, "DD-PBE0": -0.74, "HISS": -0.57, "HSE06, relaxed": -0.23}}, "notes": ["At charge +1, this is the form into which it settled while its hops were searched, 0.06 eV under the first search's lowest in r²SCAN. ", "In r²SCAN, HSE06 and relaxed HSE06 it's a shallow donor here, unless the ion can leave its site behind, and this form at −1 is at most metastable."], "note_on_the_runs": "A run of rough relaxations has up to four, with the time of all and the steps of the longest.", "run_times": ["rough r²SCAN relaxations of a search, in our DFT code, 42 runs (180 atoms): 102 to 2,273 s each on 4 vCPUs (AMD EPYC, AMD EPYC 9755, Intel Xeon).", "relaxations with a learned potential, and not DFT (180 atoms): 7 s on one shared H100.", "r²SCAN relaxation and single point, in our DFT code, 4 runs (180 atoms): 246 to 794 s each on 8 vCPUs (AMD EPYC, AMD EPYC 9755, Intel Xeon).", "single points in HSE06, DD-PBE0, HISS, with the search for lower states, in our DFT code, 3 runs (180 atoms): 38 to 51 s each on one H100.", "HSE06 relaxation and single point, in our DFT code, 3 runs (180 atoms): 20 to 37 s each on one H100.", "r²SCAN force constants by finite differences, in our DFT code, 4 runs (180 atoms): 218 to 472 s each on 8 vCPUs (AMD EPYC, Intel Xeon).", "the molecule Cl₂ in each method, with its modes, in our DFT code (2 atoms): 120 s on 8 vCPUs (AMD EPYC).", "the molecule O₂ in each method, in our DFT code (2 atoms): 46 s on one H200.", "rough r²SCAN relaxations of a search, in our DFT code (180 atoms): 46 s on 8 vCPUs (AMD EPYC).", "single points in HSE06, DD-PBE0, HISS, with the search for lower states, in our DFT code (180 atoms): 50 s on one H200.", "HSE06 relaxation and single point, in our DFT code (180 atoms): 30 s on one H200.", "single points in r²SCAN, HSE06, DD-PBE0, HISS, with the search for lower states, in our DFT code (180 atoms): 123 s on one H200.", "single points in HSE06, with the search for lower states, in our DFT code (180 atoms): 40 s on one H200."]}